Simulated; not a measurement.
{"formula": "BaNp(PO4)2", "space_group": "C2/c", "property": "infrared spectrum", "method": {"name": "r²SCAN, from the harmonic vibrations at Γ and the Born charges, with those charges from Berry phases, and with the electronic permittivity in HSE06", "program": "dft", "known_error": "In our tests of r²SCAN on 200 measured infrared and Raman lines of 41 crystals, half of the frequencies were within 1.6% and nine in ten within 7%, soft ones worst, but no intensity was compared with a measurement; none of those tests was on a magnet."}, "notes": ["In our tests HSE06's electronic permittivity was 5% below the measured one in MnO, and 7 to 25% below PBEsol+U's in four oxides.", "By symmetry, the optical modes are 16Ag + 17Bg, seen in Raman spectra alone; and 18Au + 18Bu, seen in infrared spectra alone.", "Only a few kinds of bond are examined in naming a mode's motion, so it may also stretch others.", "The lines are at their harmonic, transverse frequencies. Stability away from Γ wasn't calculated. Intensities are areas, averaged over directions and for a mole of the formula as it's written. A relative one has the largest as 100, and is null where symmetry forbids the line. Brackets give the direction of the field that is absorbed. Only the main shares of the kinetic energy are given.", "The values leave out spin–orbit coupling.", "The remaining notes are on the crystal's structure and ground state.", "A partly filled 5f shell has several states in r²SCAN, and a calculation can end in one that is up to 0.1 eV per atom above the lowest, with another gap and another ranking of the magnetic orders.", "The ground state's moments on neptunium are the spins alone, without the orbital moments that spin–orbit coupling brings. The real moments on neptunium, and their order, may be quite different, or they may vanish.", "r²SCAN puts the filled 5f levels of neptunium too high and the empty ones too low, so the real gap may be much wider than r²SCAN's, as it was by 1.5 to 2 eV in our tests of three dioxides.", "With spin–orbit coupling a gap in r²SCAN is usually too narrow, so it needn't be nearer the real one than the gap without.", "r²SCAN can choose the wrong magnetic order, or give one to a crystal that really has none."], "caution": "Some of these results are doubtful; see the notes after them.", "values": {"infrared_active_lines": 36, "strongest_line_cm-1": 975, "its_intensity_km_per_mol": 2096, "total_intensity_km_per_mol": 9449, "highest_polar_longitudinal_frequency_cm-1": 1147, "lines": [{"frequency_cm-1": 53, "symmetry": "Bu (⊥ b)", "relative_intensity": 1, "raman_active": false, "kinetic_energy": "Ba 91%"}, {"frequency_cm-1": 63, "symmetry": "Au (∥ b)", "relative_intensity": 2, "raman_active": false, "kinetic_energy": "Ba 83%"}, {"frequency_cm-1": 73, "symmetry": "Bu (⊥ b)", "relative_intensity": 2, "raman_active": false, "kinetic_energy": "Ba 82%"}, {"frequency_cm-1": 80, "symmetry": "Bg", "relative_intensity": null, "raman_active": true, "kinetic_energy": "Np 68%, O 22%"}, {"frequency_cm-1": 80, "symmetry": "Au (∥ b)", "relative_intensity": 0, "raman_active": false, "kinetic_energy": "Ba 90%"}, {"frequency_cm-1": 82, "symmetry": "Ag", "relative_intensity": null, "raman_active": true, "kinetic_energy": "Np 76%, O 18%"}, {"frequency_cm-1": 93, "symmetry": "Au (∥ b)", "relative_intensity": 0, "raman_active": false, "kinetic_energy": "Ba 91%"}, {"frequency_cm-1": 97, "symmetry": "Bg", "relative_intensity": null, "raman_active": true, "kinetic_energy": "Np 84%"}, {"frequency_cm-1": 120, "symmetry": "Bu (⊥ b)", "relative_intensity": 7, "raman_active": false, "kinetic_energy": "Ba 74%, Np 16%"}, {"frequency_cm-1": 126, "symmetry": "Bu (⊥ b)", "relative_intensity": 8, "raman_active": false, "kinetic_energy": "O 70%, Np 18%"}, {"frequency_cm-1": 145, "symmetry": "Au (∥ b)", "relative_intensity": 2, "raman_active": false, "kinetic_energy": "O 79%", "motion": "turns PO₄ groups"}, {"frequency_cm-1": 163, "symmetry": "Bg", "relative_intensity": null, "raman_active": true, "kinetic_energy": "O 86%", "motion": "turns PO₄ groups"}, {"frequency_cm-1": 164, "symmetry": "Bu (⊥ b)", "relative_intensity": 8, "raman_active": false, "kinetic_energy": "O 63%, P 21%", "motion": "shifts PO₄ groups"}, {"frequency_cm-1": 184, "symmetry": "Ag", "relative_intensity": null, "raman_active": true, "kinetic_energy": "O 79%", "motion": "turns PO₄ groups"}, {"frequency_cm-1": 184, "symmetry": "Bu (⊥ b)", "relative_intensity": 10, "raman_active": false, "kinetic_energy": "O 47%, Np 31%, P 21%"}, {"frequency_cm-1": 187, "symmetry": "Au (∥ b)", "relative_intensity": 17, "raman_active": false, "kinetic_energy": "O 63%, Np 23%"}, {"frequency_cm-1": 189, "symmetry": "Bg", "relative_intensity": null, "raman_active": true, "kinetic_energy": "O 74%, P 20%"}, {"frequency_cm-1": 197, "symmetry": "Au (∥ b)", "relative_intensity": 3, "raman_active": false, "kinetic_energy": "O 62%, P 28%", "motion": "shifts PO₄ groups"}, {"frequency_cm-1": 201, "symmetry": "Ag", "relative_intensity": null, "raman_active": true, "kinetic_energy": "O 66%, P 33%", "motion": "shifts PO₄ groups"}, {"frequency_cm-1": 205, "symmetry": "Bu (⊥ b)", "relative_intensity": 3, "raman_active": false, "kinetic_energy": "O 86%", "motion": "turns PO₄ groups"}, {"frequency_cm-1": 210, "symmetry": "Bg", "relative_intensity": null, "raman_active": true, "kinetic_energy": "O 64%, P 26%", "motion": "shifts PO₄ groups"}, {"frequency_cm-1": 213, "symmetry": "Au (∥ b)", "relative_intensity": 0, "raman_active": false, "kinetic_energy": "O 90%", "motion": "turns PO₄ groups"}, {"frequency_cm-1": 217, "symmetry": "Ag", "relative_intensity": null, "raman_active": true, "kinetic_energy": "O 85%", "motion": "turns PO₄ groups"}, {"frequency_cm-1": 219, "symmetry": "Ag", "relative_intensity": null, "raman_active": true, "kinetic_energy": "O 97%", "motion": "turns PO₄ groups"}, {"frequency_cm-1": 226, "symmetry": "Bg", "relative_intensity": null, "raman_active": true, "kinetic_energy": "O 74%, P 17%", "motion": "shifts PO₄ groups"}, {"frequency_cm-1": 231, "symmetry": "Ag", "relative_intensity": null, "raman_active": true, "kinetic_energy": "O 75%, P 17%", "motion": "shifts PO₄ groups"}, {"frequency_cm-1": 241, "symmetry": "Au (∥ b)", "relative_intensity": 12, "raman_active": false, "kinetic_energy": "O 88%", "motion": "turns PO₄ groups"}, {"frequency_cm-1": 248, "symmetry": "Bu (⊥ b)", "relative_intensity": 18, "raman_active": false, "kinetic_energy": "O 86%", "motion": "turns PO₄ groups"}, {"frequency_cm-1": 250, "symmetry": "Bg", "relative_intensity": null, "raman_active": true, "kinetic_energy": "O 79%", "motion": "turns PO₄ groups"}, {"frequency_cm-1": 263, "symmetry": "Bg", "relative_intensity": null, "raman_active": true, "kinetic_energy": "O 88%", "motion": "turns PO₄ groups"}, {"frequency_cm-1": 268, "symmetry": "Ag", "relative_intensity": null, "raman_active": true, "kinetic_energy": "O 74%, P 25%", "motion": "shifts PO₄ groups"}, {"frequency_cm-1": 268, "symmetry": "Bu (⊥ b)", "relative_intensity": 0, "raman_active": false, "kinetic_energy": "O 98%", "motion": "turns PO₄ groups"}, {"frequency_cm-1": 280, "symmetry": "Au (∥ b)", "relative_intensity": 2, "raman_active": false, "kinetic_energy": "O 83%, P 16%"}, {"frequency_cm-1": 400, "symmetry": "Bu (⊥ b)", "relative_intensity": 7, "raman_active": false, "kinetic_energy": "O 98%", "motion": "bends PO₄ groups"}, {"frequency_cm-1": 408, "symmetry": "Bg", "relative_intensity": null, "raman_active": true, "kinetic_energy": "O 97%", "motion": "bends PO₄ groups"}, {"frequency_cm-1": 410, "symmetry": "Ag", "relative_intensity": null, "raman_active": true, "kinetic_energy": "O 99%", "motion": "bends PO₄ groups"}, {"frequency_cm-1": 420, "symmetry": "Au (∥ b)", "relative_intensity": 7, "raman_active": false, "kinetic_energy": "O 98%", "motion": "bends PO₄ groups"}, {"frequency_cm-1": 434, "symmetry": "Bg", "relative_intensity": null, "raman_active": true, "kinetic_energy": "O 100%", "motion": "bends PO₄ groups"}, {"frequency_cm-1": 436, "symmetry": "Ag", "relative_intensity": null, "raman_active": true, "kinetic_energy": "O 100%", "motion": "bends PO₄ groups"}, {"frequency_cm-1": 452, "symmetry": "Bu (⊥ b)", "relative_intensity": 1, "raman_active": false, "kinetic_energy": "O 98%", "motion": "bends PO₄ groups"}, {"frequency_cm-1": 486, "symmetry": "Au (∥ b)", "relative_intensity": 0, "raman_active": false, "kinetic_energy": "O 92%", "motion": "bends PO₄ groups"}, {"frequency_cm-1": 524, "symmetry": "Bu (⊥ b)", "relative_intensity": 14, "raman_active": false, "kinetic_energy": "O 70%, P 29%", "motion": "bends PO₄ groups"}, {"frequency_cm-1": 527, "symmetry": "Bu (⊥ b)", "relative_intensity": 3, "raman_active": false, "kinetic_energy": "O 74%, P 26%", "motion": "bends PO₄ groups"}, {"frequency_cm-1": 538, "symmetry": "Au (∥ b)", "relative_intensity": 11, "raman_active": false, "kinetic_energy": "O 74%, P 26%", "motion": "bends PO₄ groups"}, {"frequency_cm-1": 550, "symmetry": "Bg", "relative_intensity": null, "raman_active": true, "kinetic_energy": "O 75%, P 24%", "motion": "bends PO₄ groups"}, {"frequency_cm-1": 554, "symmetry": "Au (∥ b)", "relative_intensity": 0, "raman_active": false, "kinetic_energy": "O 84%, P 16%", "motion": "bends PO₄ groups"}, {"frequency_cm-1": 556, "symmetry": "Ag", "relative_intensity": null, "raman_active": true, "kinetic_energy": "O 78%, P 22%", "motion": "bends PO₄ groups"}, {"frequency_cm-1": 562, "symmetry": "Ag", "relative_intensity": null, "raman_active": true, "kinetic_energy": "O 79%, P 21%", "motion": "bends PO₄ groups"}, {"frequency_cm-1": 562, "symmetry": "Bg", "relative_intensity": null, "raman_active": true, "kinetic_energy": "O 80%, P 20%", "motion": "bends PO₄ groups"}, {"frequency_cm-1": 598, "symmetry": "Bu (⊥ b)", "relative_intensity": 17, "raman_active": false, "kinetic_energy": "O 74%, P 25%", "motion": "bends PO₄ groups"}, {"frequency_cm-1": 607, "symmetry": "Bg", "relative_intensity": null, "raman_active": true, "kinetic_energy": "O 76%, P 24%", "motion": "bends PO₄ groups"}, {"frequency_cm-1": 613, "symmetry": "Au (∥ b)", "relative_intensity": 8, "raman_active": false, "kinetic_energy": "O 77%, P 22%", "motion": "bends PO₄ groups"}, {"frequency_cm-1": 640, "symmetry": "Ag", "relative_intensity": null, "raman_active": true, "kinetic_energy": "O 80%, P 20%", "motion": "bends PO₄ groups"}, {"frequency_cm-1": 942, "symmetry": "Au (∥ b)", "relative_intensity": 0, "raman_active": false, "kinetic_energy": "O 98%", "motion": "stretches P–O symmetrically"}, {"frequency_cm-1": 943, "symmetry": "Bg", "relative_intensity": null, "raman_active": true, "kinetic_energy": "O 97%", "motion": "stretches P–O symmetrically"}, {"frequency_cm-1": 945, "symmetry": "Bu (⊥ b)", "relative_intensity": 2, "raman_active": false, "kinetic_energy": "O 96%", "motion": "stretches P–O symmetrically"}, {"frequency_cm-1": 953, "symmetry": "Ag", "relative_intensity": null, "raman_active": true, "kinetic_energy": "O 97%", "motion": "stretches P–O symmetrically"}, {"frequency_cm-1": 975, "symmetry": "Bu (⊥ b)", "relative_intensity": 100, "raman_active": false, "kinetic_energy": "O 58%, P 42%", "motion": "stretches P–O antisymmetrically"}, {"frequency_cm-1": 979, "symmetry": "Ag", "relative_intensity": null, "raman_active": true, "kinetic_energy": "O 59%, P 41%", "motion": "stretches P–O antisymmetrically"}, {"frequency_cm-1": 1001, "symmetry": "Bg", "relative_intensity": null, "raman_active": true, "kinetic_energy": "O 60%, P 40%", "motion": "stretches P–O antisymmetrically"}, {"frequency_cm-1": 1002, "symmetry": "Au (∥ b)", "relative_intensity": 95, "raman_active": false, "kinetic_energy": "O 58%, P 42%", "motion": "stretches P–O antisymmetrically"}, {"frequency_cm-1": 1007, "symmetry": "Bu (⊥ b)", "relative_intensity": 20, "raman_active": false, "kinetic_energy": "O 59%, P 41%", "motion": "stretches P–O antisymmetrically"}, {"frequency_cm-1": 1009, "symmetry": "Ag", "relative_intensity": null, "raman_active": true, "kinetic_energy": "O 57%, P 42%", "motion": "stretches P–O antisymmetrically"}, {"frequency_cm-1": 1016, "symmetry": "Bg", "relative_intensity": null, "raman_active": true, "kinetic_energy": "O 56%, P 44%", "motion": "stretches P–O antisymmetrically"}, {"frequency_cm-1": 1046, "symmetry": "Au (∥ b)", "relative_intensity": 31, "raman_active": false, "kinetic_energy": "O 60%, P 40%", "motion": "stretches P–O antisymmetrically"}, {"frequency_cm-1": 1052, "symmetry": "Bg", "relative_intensity": null, "raman_active": true, "kinetic_energy": "O 59%, P 41%", "motion": "stretches P–O antisymmetrically"}, {"frequency_cm-1": 1057, "symmetry": "Ag", "relative_intensity": null, "raman_active": true, "kinetic_energy": "O 58%, P 42%", "motion": "stretches P–O antisymmetrically"}, {"frequency_cm-1": 1058, "symmetry": "Bu (⊥ b)", "relative_intensity": 37, "raman_active": false, "kinetic_energy": "O 60%, P 39%", "motion": "stretches P–O antisymmetrically"}, {"frequency_cm-1": 1093, "symmetry": "Au (∥ b)", "relative_intensity": 0, "raman_active": false, "kinetic_energy": "O 58%, P 42%", "motion": "stretches P–O antisymmetrically"}]}, "structure": {"cell": {"a": 12.659, "b": 5.401, "c": 9.46, "beta": 102.44}, "sites": [["Ba", "4c", 0.25, 0.25, 0], ["Np", "4e", 0, 0.1855, 0.25], ["P", "8f", 0.0874, 0.2615, 0.6107], ["O", "8f", 0.0316, 0.1858, 0.9099], ["O", "8f", 0.1089, 0.4843, 0.1849], ["O", "8f", 0.1218, 0.2809, 0.4639], ["O", "8f", 0.1508, 0.0521, 0.7034]], "relaxed_in": "r²SCAN", "starting_structure": "a calculated one from the Materials Project"}, "ground_state": {"method": "r²SCAN", "program": "dft", "energy_above_hull_meV_per_atom": 0, "magnetic_order": "antiferromagnetic", "kind_of_order_is_decided_in_this_method": false}, "notes_on_the_results": {"notes": ["The second strongest line, at 1002 cm⁻¹, is 95% as strong as the strongest, so a small error could make them change places.", "The Born charges, as means over directions and each element's atoms, are 2.89 for Ba, 5.15 for Np, 3.64 for P and −1.91 for O. A line's dipole needn't follow from the mean Born charges, since their principal values run from 2.50 to 3.64 for Ba, from 3.91 to 5.87 for Np, from 2.29 to 4.42 for P and from −3.66 to −1.13 for O.", "The remaining notes are on the crystal's structure and ground state.", "The magnetic order is undecided, since the lowest states are too close to rank with confidence.", "The gap depends on the order: in r²SCAN and on the same k-points, another state, with a net moment of 3.0 μB per formula unit, has a gap that is 0.12 eV narrower."]}, "run_times": {"this_property": ["r²SCAN finite-difference Γ-point phonons with their ground state (24 atoms, 50 k-points, spin-polarised): 81 min on 16 vCPUs (Intel Xeon).", "r²SCAN single point with Berry-phase polarisation, 37 runs (24 atoms, 108 k-points, spin-polarised): 2.2 to 6.0 min each on 16 vCPUs (AMD EPYC), summing to 2.3 h.", "HSE06 single point (24 atoms, 16 k-points, spin-polarised): 4.9 min on 16 vCPUs (AMD EPYC).", "HSE06 DFPT permittivity and Born charges with their ground state (24 atoms, 16 k-points, spin-polarised): 29 min on 32 vCPUs (AMD EPYC).", "Together these used 76 vCPU-hours."]}}